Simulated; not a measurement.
{"formula": "IrAuSb4", "space_group": "P2_1/c", "property": "electric field gradients and quadrupole couplings", "method": {"name": "r²SCAN", "program": "dft", "known_error": "These runs use's own PAW data, which differ from the ground state's."}, "notes": ["The gradients are for atoms at rest. Vzz is the tensor's principal value of largest size. A coupling is the size of eQVzz/h, for the isotope's tabulated quadrupole moment Q (Stone, IAEA, INDC(NDS)-0833, 2021). A site's number counts its element's sites in the structure's order.", "Spin–orbit coupling is left out, which can move the gradients at and beside Ir, Au and Sb. In our tests it moved some heavy elements' by next to nothing, and Bi's in Bi₂Se₃ by over half."], "caution": "Some of these results are doubtful; see the notes after them.", "structure": {"cell": {"a": 6.564, "b": 6.55, "c": 6.555, "beta": 90.52}, "sites": [["Ir", "2a", 0, 0, 0], ["Au", "2d", 0.5, 0, 0.5], ["Sb", "4e", 0.1111, 0.1297, 0.6318], ["Sb", "4e", 0.3645, 0.6195, 0.6156]], "relaxed_in": "r²SCAN", "starting_structure": "a calculated one from the Alexandria database"}, "values": {"sites": {"Ir": {"Vzz_1e21_V_per_m2": -8.16, "asymmetry": 0.8, "isotope": "191Ir", "quadrupole_coupling_size_MHz": 161, "highest_NQR_line_MHz": 88.6}, "Au": {"Vzz_1e21_V_per_m2": -4.05, "asymmetry": 0.68, "Vzz_axis": "at 86° to its shortest bond (to Sb)", "isotope": "197Au", "quadrupole_coupling_size_MHz": 53.6, "highest_NQR_line_MHz": 28.8}, "Sb1": {"Vzz_1e21_V_per_m2": -16.2, "asymmetry": 0.95, "isotope": "121Sb", "quadrupole_coupling_size_MHz": 213, "highest_NQR_line_MHz": 56.8}, "Sb2": {"Vzz_1e21_V_per_m2": -16.6, "asymmetry": 0.22, "isotope": "121Sb", "quadrupole_coupling_size_MHz": 218, "highest_NQR_line_MHz": 64.7}}}, "ground_state": {"method": "r²SCAN", "program": "dft", "energy_above_hull_meV_per_atom": 27, "magnetic_order": "none"}, "notes_on_the_results": {"notes": ["By Löwdin's projections in the DFT code, Au's d orbitals hold 9.51 electrons, and dxy + dx²−y² − (dxz + dyz)/2 − dz² is −0.04, with z along the axis of Vzz. These counts move charge from anions to cations, so they compare only between sites with like neighbours, and to about 0.03 electron. A positive imbalance makes Vzz more positive, but uneven p orbitals, which aren't counted, often outweigh it.", "The gradient at Au is less sure than the known error says. Those of linear gold(I) were 11 to 38% too small, and those of square-planar gold(III) up to 1.9 mm/s off, most of all where the measured one is near zero.", "The gradient at Ir is less sure than the known error says.", "At Ir, Sb1 and Sb2, a coarser mesh of k-points may change the gradient by up to a quarter, or by 0.04 × 10²¹ V/m² where it is small.", "Where the asymmetry is near 1, Vzz's sign and axis say little."]}, "run_times": {"this_property": ["r²SCAN single point with electric field gradients (12 atoms, 686 k-points): 67 s on 16 vCPUs (Intel Xeon).", "r²SCAN single point with electric field gradients on a coarser k-mesh as a check (12 atoms, 320 k-points): 1.8 min on 4 vCPUs (Intel Xeon).", "r²SCAN single point (12 atoms, 320 k-points): 23 s on 16 vCPUs (AMD EPYC).", "Together these used 31 vCPU-minutes."]}}